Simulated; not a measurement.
{"formula": "NiAu5In4", "space_group": "C2/m", "property": "Bader charges", "method": {"name": "r²SCAN, with Bader's analysis of the density", "program": "our DFT code", "known_error": "In our tests on over 100 crystals, our DFT code's and VASP's mean charges of an element differed by 0.01 e in the median, and by about 0.3 e at most, in perchlorates, where our DFT code's match a calculation with all the electrons."}, "notes": ["Sites are numbered by element in the order of the structure's list, and are given only where an element's atoms differ by 0.05 e or more.", "A Bader charge is not an oxidation state: in a salt it's usually smaller, and in an alloy it also counts how the atoms share the space.", "Our own script averages the atoms' charges, and gives any maximum of the density on a bond between two like atoms of a non-metal or metalloid to those atoms.", "Electrons between the atoms, as in an electride, count as an atom's unless the density has a maximum there.", "The values leave out spin–orbit coupling."], "structure": {"cell": {"a": 18.812, "b": 4.049, "c": 5.429, "beta": 99.03}, "sites": [["Ni", "2a", 0, 0, 0], ["Au", "2c", 0, 0, 0.5], ["Au", "4i", 0.2887, 0, 0.8843], ["Au", "4i", 0.3048, 0, 0.3913], ["In", "4i", 0.1267, 0, 0.2926], ["In", "4i", 0.4319, 0, 0.1742]], "relaxed_in": "r²SCAN", "starting_structure": "a calculated one from the Alexandria database"}, "values": {"mean_charges_e": {"Ni": -0.34, "Au": -0.48, "In": 0.69}, "charges_of_unlike_sites_e": {"Au1": -0.8, "Au2": -0.39, "Au3": -0.43, "In1": 0.73, "In2": 0.65}, "mean_basin_volumes_Å3": {"Ni": 15.1, "Au": 22.4, "In": 19.3}}, "ground_state": {"method": "r²SCAN", "program": "our DFT code", "energy_above_hull_meV_per_atom": 24, "magnetic_order": "none"}, "run_times": {"this_property": ["Our DFT code, r²SCAN single point with Bader charges (10 atoms, 480 k-points): 22 s on 16 vCPUs (AMD EPYC)."]}}